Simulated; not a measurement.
{"formula": "RbCr(C2O4)2·2H2O", "space_group": "C2/m", "property": "magnetic ground state among collinear orders", "method": {"name": "r²SCAN+U (U = 1 eV on Cr)", "program": "dft", "known_error": "On oxides and halides with a U in our tests, it told rightly whether a magnet has a net moment or is an antiferromagnet in 158 of 184, missed measured ordered moments by 0.3 μB on average, and gave an order to 10 of 11 that really have none. Its competing phases and elements may have used one too. Put on one zero, their energies agreed within 0.13 meV per atom in nine of ten, but about one magnetic run in fifty ended in another state."}, "notes": ["The moments are spins alone, and a site's is that within a sphere whose radius is about 0.4 of its atom's shortest bond.", "In our tests on oxides, the gap in r²SCAN with a U missed measured ones by 0.5 eV on average, and was about as often too wide as too narrow."], "caution": "Some of these results are doubtful; see the notes after them.", "structure": {"cell": {"a": 6.648, "b": 7.22, "c": 10.214, "beta": 91.55}, "sites": [["Rb", "2a", 0, 0, 0], ["Cr", "2d", 0, 0.5, 0.5], ["H", "8j", 0.1521, 0.1122, 0.4028], ["C", "8j", 0.129, 0.3922, 0.2541], ["O", "4i", 0.2107, 0, 0.4444], ["O", "8j", 0.064, 0.3204, 0.3622], ["O", "8j", 0.1883, 0.3047, 0.1612]], "relaxed_in": "r²SCAN+U (U = 1 eV on Cr)", "starting_structure": "a measured one from the Crystallography Open Database"}, "values": {"magnetic_order": "ferromagnetic", "kind_of_order_is_decided_in_this_method": false, "net_moment_μB_per_formula_unit": 3.0, "magnetisation_T": 0.14, "site_moments_μB": {"Cr": 2.44}, "list_of_orders": [{"order": "spins opposed in all of the Cr–Cr pairs at 4.91 Å, none at 7.22 Å and all at 10.21 Å", "energy_meV_per_magnetic_atom": -0.2}, {"order": "spins opposed in all of the Cr–Cr pairs at 4.91 Å, none at 7.22 Å and none at 10.21 Å", "energy_meV_per_magnetic_atom": -0.2}, {"order": "spins opposed in half of the Cr–Cr pairs at 4.91 Å, none at 7.22 Å and all at 10.21 Å", "energy_meV_per_magnetic_atom": 0.0}, {"order": "spins opposed in half of the Cr–Cr pairs at 4.91 Å, all at 7.22 Å and all at 10.21 Å", "energy_meV_per_magnetic_atom": 0.0}, {"order": "parallel spins", "energy_meV_per_magnetic_atom": 0}]}, "ground_state": {"method": "r²SCAN+U", "program": "dft", "energy_above_hull_meV_per_atom": 46}, "notes_on_the_results": {"notes": ["By their coarse meshes of k-points, the list's energies can be several meV off.", "The lowest orders that were compared lie within 1 meV per magnetic atom of each other, so in this method the crystal would order only below about 10 K, if at all, unless other pairs of spins couple more strongly.", "The magnetic order is undecided, since the lowest states are too close to rank with confidence. One of them has opposed spins and no net moment, and the values are for another.", "No state is clearly lower than this one, of those found from eight collinear starts. The list's distances and energies, per Cr, are from rougher runs with fewer k-points, on the structure relaxed from parallel spins. With the full k-points, and relaxed only where that promised a gain, the best other state lies 0.2 meV per Cr lower. That is so slight that parallel spins are shown by convention. The gap depends on the order: in r²SCAN+U and on the same k-points, another state, with opposed spins and no net moment, has a gap that is 0.08 eV wider. The list leaves out further states, from 0.0 up."]}}